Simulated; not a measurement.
{"formula": "SrBiNbO6", "space_group": "P-31c", "property": "Bader charges", "method": {"name": "r²SCAN, with Bader's analysis of the density", "program": "our DFT code", "known_error": "In our tests on over 100 crystals, our DFT code's and VASP's mean charges of an element differed by 0.01 e in the median, and by about 0.3 e at most, in perchlorates, where our DFT code's match a calculation with all the electrons."}, "notes": ["A Bader charge is not an oxidation state: in a salt it's usually smaller, and in an alloy it also counts how the atoms share the space.", "Our own script averages the atoms' charges, and gives any maximum of the density on a bond between two like atoms of a non-metal or metalloid to those atoms.", "The values leave out spin–orbit coupling.", "The remaining notes are on the crystal's structure and ground state.", "The gap in r²SCAN is typically 20 to 30% too narrow, by our tests."], "structure": {"cell": {"a": 5.479, "c": 10.586}, "sites": [["Sr", "2b", 0, 0, 0], ["Bi", "2c", "1/3", "2/3", 0.25], ["Nb", "2d", "2/3", "1/3", 0.25], ["O", "12i", 0.0139, 0.386, 0.6436]], "relaxed_in": "r²SCAN", "starting_structure": "a calculated one from the Alexandria database"}, "values": {"mean_charges_e": {"Sr": 1.71, "Bi": 2.62, "Nb": 2.87, "O": -1.2}, "mean_basin_volumes_Å3": {"Sr": 18.2, "Bi": 12.8, "Nb": 9.1, "O": 16.3}}, "ground_state": {"method": "r²SCAN", "program": "our DFT code", "energy_above_hull_meV_per_atom": 87, "magnetic_order": "none"}, "run_times": {"this_property": ["Our DFT code, r²SCAN single point with Bader charges (18 atoms, 196 k-points): 21 s on 4 vCPUs (AMD EPYC)."]}}